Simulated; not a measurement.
{"film": "amorphous In₂O₃", "defect": "an oxygen vacancy", "series": "Oxygen vacancies in amorphous In₂O₃, from site to site", "method": "Plane-wave PAW DFT in our DFT code, at the one k-point (¼, ¼, ¼) and at the film's own fixed lattice. r²SCAN found the structures, with the middle of a smooth cutoff at 330 eV in the searches and then at 540 eV. HSE06, DD-PBE0 and HISS are single points at those structures, at 510 eV. DD-PBE0 has 1/ε∞ = 0.243 of exact exchange, by the film's calculated ε∞, and HISS is a double range-separated hybrid. An even number of electrons was relaxed without spin, and then tested for a lower magnetic state in r²SCAN, but in the hybrids only at saddles with a narrow gap. \"HSE06, relaxed\" is no single point, but has each structure converged again in HSE06. At each charge DFT relaxed starting structures about the site, and for a full shell that stayed there a learned potential proposed more. The lowest form at the site was taken, which needn't be the lowest in the cell. Where hops were searched, it then settled, step by step, into any lower minimum that it reaches with its electrons kept, either over less than 0.2 eV or, if that minimum is no hop away, by a way no higher than its lowest hop. Values are for the settled form unless they say otherwise. A vacancy lies at that O site of the perfect film which is left over when all O are matched to those by the least movement, so it can move while trapped electrons stay on some of the same metals. An ionised one often settles at another site, and its main level then includes that move. Annealing, which wasn't done, would let an ionised one find lower sites and the glass close up further about it, and so raise its levels. A formation energy has the Fermi level at the conduction edge, counts O from ½O₂ and H from ½H₂ at rest, and has Kumagai and Oba's correction for a charge's images. A level (q/q′) is the Fermi level at which those charges tie. Levels are counted from the same method's conduction edge in the perfect cell, with its atoms at rest, so a negative one is in the gap and a positive one in the band. That edge is at Γ, from a 2×2×2 mesh. Electrons that spread over more than a quarter of the atoms are the band's, and give no value. Atoms' shares and charges, lengths and harmonic wavenumbers are r²SCAN's. A free energy adds the ideal gas and three modes for each atom that comes or goes, and no other change in the film's vibrations or edges. To see whether the glass itself had relaxed, each full shell's form was undone, with any missing O put back in the best of up to 25 holes. A form one hop away wasn't, and may include such a gain. It's the end of one of the lowest few hops, and others may end lower. In, Ga and Zn count as bonded to O within 2.65, 2.35 and 2.5 Å, and to H within 2.45, 2.2 and 2.25. A bond to O is broken or made if it passes that by 0.15 Å on both sides. Coordinates are in Å from the O, the vacant site, the H or the middle of two H.", "film's_making": "The film is modelled by 7 cubic, periodic and stoichiometric cells of 180 atoms, with no surface and no hydrogen of their own. A learned potential cooled each from a melt, at 30 K/ps from 1,900 to 700 K, at no pressure. Most compositions were cooled more slowly, but those like this one then tend to crystallise. 5 more of this film's cells were dropped for beginning to crystallise. r²SCAN relaxed the cells to zero pressure, though a cube keeps a shear stress of about 1 GPa, and aged them: it put a vacancy (neutral, and +2) or a proton at each O, or a hydride beside each metal atom, relaxed, undid that and relaxed again, and kept any form that was over 0.04 eV lower with no O–O or metal–metal bond. A wider search can still find lower ones. A sputtered or ALD film isn't made so, and its structure may differ.", "known_errors": "At 34 sites r²SCAN's search was repeated with twice the effort and another seed. Of their 60 forms, 49 kept their energy within 0.05 eV. Seven came out lower, by up to 0.4 eV (about 30% of r²SCAN's gap), and four higher, by up to 0.75. Forms in five compositions were relaxed again in cells eight times as large, in r²SCAN at the lower cutoff and with no new search. Some bare vacancies then gave their electrons to the band, and fell by 0.4 to 1.5 eV (30% of r²SCAN's gap or more), so the small cell can hold forms that a film wouldn't. They were all three neutral ones whose filled level lay within 0.3 eV of the conduction edge, three of 13 from there to 0.7, and seven of nine at +1 within 0.6, but none of 13 deeper forms. With electrons kept at the defect, 39 levels moved by 0.05 eV (root mean square; 4% of that gap), and 81 formation energies by 0.06, but 20 others, in which more than five atoms move over 0.5 Å, by 0.18 (15%). At the same structures, 16 r²SCAN levels differed in VASP by 0.04 eV, and 40 formation energies by 0.07 (root mean squares; 3 and 5% of the gap). From each method's conduction edge, 29 levels lay on average 0.57 eV higher in r²SCAN than in the RPA with G₀W₀'s edge, and 0.40 higher in HSE06 (19 and 14% of G₀W₀'s gap). DD-PBE0's and HISS's differed from the RPA's by 2 and 5% of it (root mean squares), though their gaps are 17% wider. Where the ionised vacancy barely stays at its site, how far it settles depends on the search. ", "lab_check": "We found no measured thermodynamic level or formation energy of this defect in an amorphous film, so those and their trends with composition are unchecked. In crystalline ZnO, each method makes the vacancy deep, with no stable +1 charge, as is observed. Its filled level's depth there was 32% (1.0 eV) less than its absorption peak's energy in HSE06, which misses our bar of 0.8 eV, and 9 to 11% less in DD-PBE0 and HISS. With no bar set, 53 neutral vacancies' filled levels in amorphous InGaZnO₄ were compared with the mean optical depths of states in two sorts of transistor, which were put down to vacancies only by comparison with DFT. On average HSE06's were 17 and 31% too shallow, DD-PBE0's 36 and 13% too deep, and HISS's within 15%. HSE06's gap of amorphous InGaZnO₄ is 21% under measured ones, and DD-PBE0's and HISS's are 8 to 9% over.", "cell": {"atoms": "In72 O108", "side_Å": 13.55, "film's_density_g/cm³": 6.77}, "site": "cell 2, site 152 (In4), an O that was chosen at random, apart from its cell's others", "that_O_in_the_perfect_film": {"its_metals_(and_how_many_O_each_has)": "In at 2.12 Å (6 O), In at 2.15 Å (5 O), In at 2.17 Å (5 O), In at 2.47 Å (5 O)", "Bader_charge_e": -1.29, "electron's_potential_energy_over_the_mean_at_O_eV": -0.19, "atoms_within_3.5_Å_xyz": "O 0.00 0.00 0.00; In 0.69 -1.95 0.46; In 1.27 1.74 0.08; In -1.09 -0.58 -1.78; In -1.23 0.87 1.96; O -2.53 -0.29 0.95; O 0.62 1.70 2.16; O 2.20 -1.61 -1.12; O -0.72 -2.67 -1.49; O -0.79 -2.51 1.81; O -2.15 1.17 -2.09; O -0.27 3.21 -0.09; O 0.40 -0.39 -3.20; O 1.96 1.84 -1.87; O 3.21 1.11 0.62; O 2.49 -1.79 1.68"}, "cell's_gap_eV": {"r²SCAN": 1.09, "HSE06": 2.04, "DD-PBE0": 2.66, "HISS": 2.96, "HSE06, relaxed": 2.1}, "calculated_static_permittivity_in_the_correction": 15.9, "charges": [{"charge": "+2", "starting_structures": "29, of which 3 went to another place or bonding", "film's_change": {"furthest_move": "In by 0.80 Å", "move_over_0.5_Å": "2 In and 4 O", "bonds_broken": "3 In–O", "bonds_made": "4 In–O"}, "atoms_within_3.5_Å_xyz": "O -2.02 -0.35 0.56; In 0.60 -2.08 0.37; In -1.34 1.07 1.87; O 0.63 1.60 1.98; O 2.05 -1.55 -1.06; In -1.45 -0.79 -2.33; In 1.69 2.41 0.21; O -0.83 -2.67 -1.55; O -0.81 -2.57 1.74; O 2.27 -1.57 1.64; O 0.40 -0.33 -3.20; O -0.28 3.25 -0.07; O -2.18 1.12 -2.15; O 1.99 1.93 -1.80", "formation_energy_eV": {"r²SCAN": 2.24, "HSE06": 2.29, "DD-PBE0": 2.86, "HISS": 3.4, "HSE06, relaxed": 2.33}, "of_which_the_images'_correction_in_r²SCAN_eV": 0.28, "a_lower_form_one_hop_away": {"hop": "the vacancy moves", "barrier_in_r²SCAN_eV": 0.38, "formation_energy_eV": {"r²SCAN": 2.14, "HSE06": 2.17, "DD-PBE0": 2.73, "HISS": 3.25, "HSE06, relaxed": 2.2}}}, {"charge": "+1", "starting_structures": "6, of which 6 gave electrons to the conduction band", "no_form": "r²SCAN found none here, and the hybrids weren't tried."}, {"charge": "0", "starting_structures": "35, of which 19 gave electrons to the conduction band", "trapped_electrons": {"of_the_highest_filled_level": "In with 4 O has 17% (and gains 0.54 e), In with 3 O has 16% (and gains 0.48 e)", "closest_of_those_metals": "In–In at 2.80 Å, against 3.18 in the perfect film"}, "film's_change": {"furthest_move": "In by 0.82 Å", "move_over_0.5_Å": "3 In and 3 O", "bonds_broken": "4 In–O", "bonds_made": "4 In–O"}, "atoms_within_3.5_Å_xyz": "In -0.68 -0.51 -1.54; In 0.68 -1.76 0.57; O -2.17 -0.32 0.73; In -1.31 1.03 1.97; O 0.62 1.69 2.01; In 1.71 2.45 0.22; O 2.47 -1.40 -0.99; O -2.01 1.03 -2.06; O -0.77 -2.46 1.88; O 0.57 -0.34 -3.18; O -0.92 -2.65 -1.70; O -0.23 3.30 -0.09; O 2.09 1.95 -1.77; O 2.34 -1.53 1.87", "trapped_electrons'_Kohn–Sham_level_eV": {"r²SCAN": -0.21, "HSE06": -0.64, "DD-PBE0": -1.22, "HISS": -1.05, "HSE06, relaxed": -0.9}, "formation_energy_eV": {"r²SCAN": 3.32, "HSE06": 3.08, "DD-PBE0": 3.09, "HISS": 3.58, "HSE06, relaxed": 3.06}}], "level_(+2/0)_from_the_conduction_edge_eV": {"r²SCAN": 0.54, "HSE06": 0.39, "DD-PBE0": 0.12, "HISS": 0.09, "HSE06, relaxed": 0.36}, "that_level_with_the_lower_forms_one_hop_away_eV": {"r²SCAN": 0.59, "HSE06": 0.46, "DD-PBE0": 0.18, "HISS": 0.16, "HSE06, relaxed": 0.43}, "stable_charge_at_the_conduction_edge,_before_any_hop": {"r²SCAN": "+2", "HSE06": "+2", "DD-PBE0": "+2", "HISS": "+2", "HSE06, relaxed": "+2"}, "those_methods_agree_on_it": true, "notes": ["At charge 0, in r²SCAN, the highest filled level lies over the conduction edge or within 0.3 eV of it, so in a larger cell the band may take its electrons.", "At charge 0, r²SCAN's search found a way under 0.2 eV high on which it gives electrons to the conduction band."], "note_on_the_runs": "A run of rough relaxations has up to four, with the time of all and the steps of the longest.", "run_times": ["rough r²SCAN relaxations of a search, in our DFT code, 35 runs (179 to 180 atoms): 54 to 723 s each on 8 vCPUs (AMD EPYC, Intel Xeon).", "relaxations with a learned potential, and not DFT, 2 runs (179 atoms): 14 s each on one shared H100.", "r²SCAN relaxation and single point, in our DFT code, 4 runs (179 to 180 atoms): 180 to 375 s each on 8 vCPUs (AMD EPYC).", "single points in HSE06, DD-PBE0, HISS, with the search for lower states, in our DFT code, 3 runs (179 to 180 atoms): 42 to 77 s each on one H200.", "HSE06 relaxation and single point, in our DFT code, 3 runs (179 to 180 atoms): 24 to 29 s each on one H200.", "rough r²SCAN relaxations of a search, in our DFT code, 3 runs (179 atoms): 328 to 336 s each on 4 vCPUs (AMD EPYC).", "the molecule O₂ in each method, in our DFT code (2 atoms): 53 s on one H200.", "r²SCAN force constants by finite differences, in our DFT code (180 atoms): 327 s on 8 vCPUs (AMD EPYC).", "single points in r²SCAN, HSE06, DD-PBE0, HISS, with the search for lower states, in our DFT code (180 atoms): 145 s on one H200.", "single points in HSE06, with the search for lower states, in our DFT code (180 atoms): 43 s on one H200."]}